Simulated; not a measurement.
{"formula": "Cs2LiAgF6", "space_group": "P-3m1", "property": "refractive index and optical absorption", "method": {"name": "r²SCAN by independent particles, moved to HSE06's gap, without excitons, local fields, phonons or spin–orbit coupling", "program": "dft", "known_error": "We have no test on magnets, and in our tests on 54 other crystals with direct gaps over 1.2 eV, it missed the refractive index measured below the gap by 3% on average."}, "notes": ["In a magnet one shift for all transitions is crude, and those within an ion's own shell, which colour many such crystals, are missing.", "The onsets share the error of HSE06's gap. We have no test on such magnets, and in our tests on 44 magnetic insulators of 3d metals HSE06 missed the measured gap by 0.7 eV on average.", "The remaining notes are on the crystal's structure and ground state.", "r²SCAN can choose the wrong magnetic order, or give one to a crystal that really has none."], "caution": "The crystal's structure or ground state is in some doubt; see the notes after the results.", "structure": {"cell": {"a": 6.258, "c": 5.26}, "sites": [["Cs", "2d", "1/3", "2/3", 0.2281], ["Li", "1a", 0, 0, 0], ["Ag", "1b", 0, 0, 0.5], ["F", "6i", 0.1465, 0.8535, 0.7548]], "relaxed_in": "r²SCAN", "starting_structure": "a calculated one, made by putting other elements into a structure from the Materials Project or the Crystallography Open Database and relaxing it with the learned potential PET-OMat"}, "values": {"refractive_index_at_long_wavelengths": 1.64, "electronic_permittivity": 2.69, "refractive_index_at_589_nm": 1.68, "refractive_index_at_589_nm_by_polarisation": {"across c": 1.65, "along c": 1.75}, "birefringence_at_long_wavelengths": 0.077, "birefringence_at_589_nm": 0.094, "abbe_number": 18, "onset_of_direct_absorption_at_1_per_μm_eV": 4.02, "onset_above_band_gap_eV": 1.04, "onset_of_direct_absorption_at_10_per_μm_eV": 4.34, "direct_absorption_at_589_nm_per_μm": 0, "efficiency_of_an_ideal_solar_cell_0.5_μm_thick_by_direct_absorption_percent": 0.0}, "ground_state": {"method": "r²SCAN", "program": "dft", "energy_above_hull_meV_per_atom": 19, "magnetic_order": "ferromagnetic", "kind_of_order_is_decided_in_this_method": false}, "notes_on_the_results": {"notes": ["Every transition is moved up by 1.55 eV, which makes the least direct gap 3.98 eV, as in HSE06. The band gap in HSE06 is 2.98 eV, and without a phonon or the flip of a spin nothing is absorbed between the two.", "The transition across r²SCAN's least direct gap, at M, is forbidden or nearly so: its Kane energy 2|p|²/m is under 0.01 eV. The first transition at that point whose mean Kane energy is 1 eV or more lies 1.28 eV higher.", "Up to 11 eV, the mean ε₂, smoothed by 0.1 eV, has peaks of 4.0 at 4.5 eV, 5.2 at 5.4 eV and 1.8 at 5.9 eV.", "Sunlight (AM1.5G) offers 2.0 mA/cm² above the band gap of 2.98 eV, of which a film 500 nm thick on a mirror, with no reflection at its front, absorbs 0.0 by direct transitions. With only the radiative loss of a perfect absorber with that gap, a film's efficiency would be 0.0%.", "The remaining notes are on the crystal's structure and ground state.", "The magnetic order is undecided, since the lowest states are too close to rank with confidence.", "Without a U, the gap in r²SCAN of a compound with moments on an open d shell can be several times too narrow."]}, "run_times": {"this_property": ["HSE06 single point (10 atoms, 48 k-points, spin-polarised): 17 s on 16 vCPUs (Intel Xeon).", "r²SCAN single point with independent-particle optics (10 atoms, 252 k-points, 78 bands, k·p interpolation between the k-points, spin-polarised): 36 s on 4 vCPUs (AMD EPYC).", "r²SCAN single point with independent-particle optics (10 atoms, 252 k-points, 1 k-point for the optics, 16 empty bands, spin-polarised): 30 s on 4 vCPUs (AMD EPYC).", "Together these used 8.9 vCPU-minutes."]}}